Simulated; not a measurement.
{"material": "amorphous Y₀.₇Al₀.₃O₁.₂₉N₀.₁₄ on 4H-SiC", "family": "amorphous insulators on GaN and silicon carbide", "design": {"channel": "4H-SiC", "host": "Y", "guest": "Al", "share": 0.3, "nitrogen": 0.1}, "what": "one periodic stack of amorphous Y₀.₇Al₀.₃O₁.₂₉N₀.₁₄ and 4H-SiC(0001), with two interfaces", "formula": "Al12Y29C120H24N7O63Si120", "method": "Quenched from the melt with the learned potential PET-MAD, and partly relaxed in r²SCAN with the channel's inner planes held. The barriers use this stack's line-up, HSE06 edges for the channel, and dielectric-dependent PBE0 edges for the vibrating glass. The channel is two mirrored halves, whose backs are capped with hydrogen and face each other across a gap.", "check_against_measurements": {"summary": "Barriers for holes were compared with 18 photoemission values from three groups, mostly of simple oxides on GaN. A change of insulator within one group's values was 0.63 eV off, against 1.03 eV for predicting no change, but among the metal oxides alone it was hardly better than predicting no change. Barriers for electrons failed the same check (1.6 eV off, no better than no change), and oxynitrides, the interface's own dipole and the other properties are unchecked.", "properties": {"barrier for holes": {"bar": "missed, with an error in a change of 0.63 eV, where 0.5 was allowed and predicting no change gives 1.03", "least_change_taken_as_resolved": "0.65 eV"}}, "failed": {"barrier for electrons": "an error in a change of 1.63 eV, against a bar of 0.50 and 1.60 for predicting no change"}}, "known_limit": "Against 12 measured cases on GaN and SiC, ten of this method's conduction edges were within about 0.8 eV, as often high as low. MgO's was about 3 eV too low, and that of an oxide of Al and Ti 1.5 eV too high. So a change in the barrier for electrons between insulators was no better than predicting none.", "caveats": ["By our own rule, a cell is partly crystallised if its cations' strongest Bragg peak is over half a perfect crystal's. Glassy ones have 0.15 to 0.4 of it, and some lie between.", "The hybrid's gaps of these glasses can miss those of real films by about 2 eV either way. Silica's is 9.9 eV against a measured 8.9 (Afanas'ev and Stesmans, 2000), and MgO's barriers on GaN are 2.3 eV for holes and 0.1 for electrons, against a measured 1.2 and 2.8 (Supardan and colleagues, 2019)."], "quench_ps": 13.8, "partly_crystallised": false, "strongest_bragg_peak_of_the_cations": 0.348, "barriers_ev": {"electrons": 0.758, "holes": 1.187}, "r2scan_gap_at_one_k_point_ev": 0.87, "largest_force_left_ev_angstrom": 0.277, "structure_from_learned_potential": {"lattice_angstrom": [[9.228, 5.328, 0.0], [-9.228, 5.328, 0.0], [0.0, 0.0, 46.067]], "sites_fractional": [["Si", 0.0071, 0.4984, 0.5952], ["Si", 0.1728, 0.8332, 0.5982], ["Si", 0.0038, 0.0019, 0.5959], ["Si", 0.1703, 0.3302, 0.5933], ["Si", 0.3396, 0.6666, 0.5964], ["Si", 0.3374, 0.1663, 0.5993], ["Si", 0.5005, 0.4983, 0.5938], ["Si", 0.6698, 0.8406, 0.5941], ["Si", 0.5049, 0.0018, 0.5978], ["Si", 0.6676, 0.3319, 0.5925], ["Si", 0.8328, 0.6631, 0.5986], ["Si", 0.8413, 0.1705, 0.5929], ["C", 0.1706, 0.6669, 0.5827], ["C", 0.3371, 0.9999, 0.5834], ["C", 0.1717, 0.165, 0.5813], ["C", 0.3353, 0.4998, 0.5806], ["C", 0.5012, 0.8354, 0.5814], ["C", 0.5016, 0.3322, 0.5812], ["C", 0.6695, 0.6687, 0.5822], ["C", 0.838, 0.0026, 0.5804], ["C", 0.6697, 0.1657, 0.5813], ["C", 0.8385, 0.5, 0.5825], ["C", 0.0023, 0.8305, 0.5835], ["C", 0.0058, 0.3358, 0.5798], ["Si", 0.1674, 0.6672, 0.5411], ["Si", 0.3334, 0.9997, 0.5418], ["Si", 0.1679, 0.1658, 0.5407], ["Si", 0.3336, 0.5003, 0.5401], ["Si", 0.4995, 0.8338, 0.5407], ["Si", 0.4995, 0.3324, 0.5403], ["Si", 0.6677, 0.6674, 0.5409], ["Si", 0.8344, 0.0003, 0.54], ["Si", 0.6662, 0.166, 0.5402], ["Si", 0.8343, 0.5005, 0.5406], ["Si", 0.0006, 0.8327, 0.5417], ["Si", 0.0012, 0.3341, 0.5396], ["C", 0.1667, 0.5, 0.5267], ["C", 0.3333, 0.8333, 0.5267], ["C", 0.1667, 1.0, 0.5267], ["C", 0.3333, 0.3333, 0.5267], ["C", 0.5, 0.6667, 0.5267], ["C", 0.5, 0.1667, 0.5267], ["C", 0.6667, 0.5, 0.5267], ["C", 0.8333, 0.8333, 0.5267], ["C", 0.6667, 1.0, 0.5267], ["C", 0.8333, 0.3333, 0.5267], ["C", 0.0, 0.6667, 0.5267], ["C", 0.0, 0.1667, 0.5267], ["Si", 0.1667, 0.5, 0.4856], ["Si", 0.3333, 0.8333, 0.4856], ["Si", 0.1667, 1.0, 0.4856], ["Si", 0.3333, 0.3333, 0.4856], ["Si", 0.5, 0.6667, 0.4856], ["Si", 0.5, 0.1667, 0.4856], ["Si", 0.6667, 0.5, 0.4856], ["Si", 0.8333, 0.8333, 0.4856], ["Si", 0.6667, 1.0, 0.4856], ["Si", 0.8333, 0.3333, 0.4856], ["Si", 0.0, 0.6667, 0.4856], ["Si", 0.0, 0.1667, 0.4856], ["C", 0.1667, 0.6667, 0.4719], ["C", 0.3333, 0.0, 0.4719], ["C", 0.1667, 0.1667, 0.4719], ["C", 0.3333, 0.5, 0.4719], ["C", 0.5, 0.8333, 0.4719], ["C", 0.5, 0.3333, 0.4719], ["C", 0.6667, 0.6667, 0.4719], ["C", 0.8333, 0.0, 0.4719], ["C", 0.6667, 0.1667, 0.4719], ["C", 0.8333, 0.5, 0.4719], ["C", 0.0, 0.8333, 0.4719], ["C", 0.0, 0.3333, 0.4719], ["Si", 0.1667, 0.6667, 0.4309], ["Si", 0.3333, 0.0, 0.4309], ["Si", 0.1667, 0.1667, 0.4309], ["Si", 0.3333, 0.5, 0.4309], ["Si", 0.5, 0.8333, 0.4309], ["Si", 0.5, 0.3333, 0.4309], ["Si", 0.6667, 0.6667, 0.4309], ["Si", 0.8333, 0.0, 0.4309], ["Si", 0.6667, 0.1667, 0.4309], ["Si", 0.8333, 0.5, 0.4309], ["Si", 0.0, 0.8333, 0.4309], ["Si", 0.0, 0.3333, 0.4309], ["C", 1.0, 0.5, 0.4174], ["C", 0.1667, 0.8333, 0.4174], ["C", 0.0, 0.0, 0.4174], ["C", 0.1667, 0.3333, 0.4174], ["C", 0.3333, 0.6667, 0.4174], ["C", 0.3333, 0.1667, 0.4174], ["C", 0.5, 0.5, 0.4174], ["C", 0.6667, 0.8333, 0.4174], ["C", 0.5, 1.0, 0.4174], ["C", 0.6667, 0.3333, 0.4174], ["C", 0.8333, 0.6667, 0.4174], ["C", 0.8333, 0.1667, 0.4174], ["Si", 1.0, 0.5, 0.3762], ["Si", 0.1667, 0.8333, 0.3762], ["Si", 0.0, 0.0, 0.3762], ["Si", 0.1667, 0.3333, 0.3762], ["Si", 0.3333, 0.6667, 0.3762], ["Si", 0.3333, 0.1667, 0.3762], ["Si", 0.5, 0.5, 0.3762], ["Si", 0.6667, 0.8333, 0.3762], ["Si", 0.5, 1.0, 0.3762], ["Si", 0.6667, 0.3333, 0.3762], ["Si", 0.8333, 0.6667, 0.3762], ["Si", 0.8333, 0.1667, 0.3762], ["C", 0.1667, 0.6667, 0.3626], ["C", 0.3333, 0.0, 0.3626], ["C", 0.1667, 0.1667, 0.3626], ["C", 0.3333, 0.5, 0.3626], ["C", 0.5, 0.8333, 0.3626], ["C", 0.5, 0.3333, 0.3626], ["C", 0.6667, 0.6667, 0.3626], ["C", 0.8333, 0.0, 0.3626], ["C", 0.6667, 0.1667, 0.3626], ["C", 0.8333, 0.5, 0.3626], ["C", 0.0, 0.8333, 0.3626], ["C", 0.0, 0.3333, 0.3626], ["H", 0.1667, 0.6667, 0.3393], ["H", 0.3333, 0.0, 0.3393], ["H", 0.1667, 0.1667, 0.3393], ["H", 0.3333, 0.5, 0.3393], ["H", 0.5, 0.8333, 0.3393], ["H", 0.5, 0.3333, 0.3393], ["H", 0.6667, 0.6667, 0.3393], ["H", 0.8333, 0.0, 0.3393], ["H", 0.6667, 0.1667, 0.3393], ["H", 0.8333, 0.5, 0.3393], ["H", 0.0, 0.8333, 0.3393], ["H", 0.0, 0.3333, 0.3393], ["Si", 0.9952, 0.5048, 0.9997], ["Si", 0.1662, 0.8366, 0.9993], ["Si", 0.9927, 0.0037, 0.9996], ["Si", 0.1636, 0.3357, 0.0013], ["Si", 0.3289, 0.6633, 0.0001], ["Si", 0.3308, 0.1701, 0.9984], ["Si", 0.4984, 0.496, 0.9998], ["Si", 0.661, 0.8348, 0.9986], ["Si", 0.498, 0.0023, 0.0002], ["Si", 0.6697, 0.3376, 0.0007], ["Si", 0.8281, 0.6722, 0.9949], ["Si", 0.8305, 0.1683, 0.0013], ["C", 0.1648, 0.6692, 0.0135], ["C", 0.3312, 0.0037, 0.0132], ["C", 0.1632, 0.1672, 0.0132], ["C", 0.3329, 0.4998, 0.014], ["C", 0.4943, 0.833, 0.0136], ["C", 0.4981, 0.3311, 0.0137], ["C", 0.6622, 0.6672, 0.0127], ["C", 0.8293, 0.0009, 0.0143], ["C", 0.6648, 0.1677, 0.0144], ["C", 0.8318, 0.507, 0.0136], ["C", 0.998, 0.8373, 0.0117], ["C", 0.9966, 0.3368, 0.0139], ["Si", 0.1663, 0.6674, 0.0544], ["Si", 0.3329, 0.0008, 0.0543], ["Si", 0.1661, 0.1666, 0.0544], ["Si", 0.3334, 0.5, 0.0547], ["Si", 0.4991, 0.833, 0.0543], ["Si", 0.4997, 0.3328, 0.0545], ["Si", 0.6663, 0.6666, 0.0536], ["Si", 0.8326, 0.9996, 0.0547], ["Si", 0.6664, 0.1668, 0.0549], ["Si", 0.8332, 0.5021, 0.0541], ["Si", 0.999, 0.8334, 0.0535], ["Si", 0.9998, 0.3341, 0.0548], ["C", 0.1667, 0.5, 0.0682], ["C", 0.3333, 0.8333, 0.0682], ["C", 0.1667, 1.0, 0.0682], ["C", 0.3333, 0.3333, 0.0682], ["C", 0.5, 0.6667, 0.0682], ["C", 0.5, 0.1667, 0.0682], ["C", 0.6667, 0.5, 0.0682], ["C", 0.8333, 0.8333, 0.0682], ["C", 0.6667, 1.0, 0.0682], ["C", 0.8333, 0.3333, 0.0682], ["C", 0.0, 0.6667, 0.0682], ["C", 0.0, 0.1667, 0.0682], ["Si", 0.1667, 0.5, 0.1093], ["Si", 0.3333, 0.8333, 0.1093], ["Si", 0.1667, 1.0, 0.1093], ["Si", 0.3333, 0.3333, 0.1093], ["Si", 0.5, 0.6667, 0.1093], ["Si", 0.5, 0.1667, 0.1093], ["Si", 0.6667, 0.5, 0.1093], ["Si", 0.8333, 0.8333, 0.1093], ["Si", 0.6667, 1.0, 0.1093], ["Si", 0.8333, 0.3333, 0.1093], ["Si", 0.0, 0.6667, 0.1093], ["Si", 0.0, 0.1667, 0.1093], ["C", 0.1667, 0.6667, 0.123], ["C", 0.3333, 0.0, 0.123], ["C", 0.1667, 0.1667, 0.123], ["C", 0.3333, 0.5, 0.123], ["C", 0.5, 0.8333, 0.123], ["C", 0.5, 0.3333, 0.123], ["C", 0.6667, 0.6667, 0.123], ["C", 0.8333, 0.0, 0.123], ["C", 0.6667, 0.1667, 0.123], ["C", 0.8333, 0.5, 0.123], ["C", 0.0, 0.8333, 0.123], ["C", 0.0, 0.3333, 0.123], ["Si", 0.1667, 0.6667, 0.164], ["Si", 0.3333, 0.0, 0.164], ["Si", 0.1667, 0.1667, 0.164], ["Si", 0.3333, 0.5, 0.164], ["Si", 0.5, 0.8333, 0.164], ["Si", 0.5, 0.3333, 0.164], ["Si", 0.6667, 0.6667, 0.164], ["Si", 0.8333, 0.0, 0.164], ["Si", 0.6667, 0.1667, 0.164], ["Si", 0.8333, 0.5, 0.164], ["Si", 0.0, 0.8333, 0.164], ["Si", 0.0, 0.3333, 0.164], ["C", 1.0, 0.5, 0.1775], ["C", 0.1667, 0.8333, 0.1775], ["C", 0.0, 0.0, 0.1775], ["C", 0.1667, 0.3333, 0.1775], ["C", 0.3333, 0.6667, 0.1775], ["C", 0.3333, 0.1667, 0.1775], ["C", 0.5, 0.5, 0.1775], ["C", 0.6667, 0.8333, 0.1775], ["C", 0.5, 1.0, 0.1775], ["C", 0.6667, 0.3333, 0.1775], ["C", 0.8333, 0.6667, 0.1775], ["C", 0.8333, 0.1667, 0.1775], ["Si", 1.0, 0.5, 0.2186], ["Si", 0.1667, 0.8333, 0.2186], ["Si", 0.0, 0.0, 0.2186], ["Si", 0.1667, 0.3333, 0.2186], ["Si", 0.3333, 0.6667, 0.2186], ["Si", 0.3333, 0.1667, 0.2186], ["Si", 0.5, 0.5, 0.2186], ["Si", 0.6667, 0.8333, 0.2186], ["Si", 0.5, 1.0, 0.2186], ["Si", 0.6667, 0.3333, 0.2186], ["Si", 0.8333, 0.6667, 0.2186], ["Si", 0.8333, 0.1667, 0.2186], ["C", 0.1667, 0.6667, 0.2323], ["C", 0.3333, 0.0, 0.2323], ["C", 0.1667, 0.1667, 0.2323], ["C", 0.3333, 0.5, 0.2323], ["C", 0.5, 0.8333, 0.2323], ["C", 0.5, 0.3333, 0.2323], ["C", 0.6667, 0.6667, 0.2323], ["C", 0.8333, 0.0, 0.2323], ["C", 0.6667, 0.1667, 0.2323], ["C", 0.8333, 0.5, 0.2323], ["C", 0.0, 0.8333, 0.2323], ["C", 0.0, 0.3333, 0.2323], ["H", 0.1667, 0.6667, 0.2555], ["H", 0.3333, 0.0, 0.2555], ["H", 0.1667, 0.1667, 0.2555], ["H", 0.3333, 0.5, 0.2555], ["H", 0.5, 0.8333, 0.2555], ["H", 0.5, 0.3333, 0.2555], ["H", 0.6667, 0.6667, 0.2555], ["H", 0.8333, 0.0, 0.2555], ["H", 0.6667, 0.1667, 0.2555], ["H", 0.8333, 0.5, 0.2555], ["H", 0.0, 0.8333, 0.2555], ["H", 0.0, 0.3333, 0.2555], ["O", 0.9963, 0.4984, 0.7395], ["N", 0.789, 0.0494, 0.9091], ["Al", 0.3276, 0.9449, 0.7709], ["Y", 0.7247, 0.0368, 0.6623], ["O", 0.1658, 0.4273, 0.6785], ["Al", 0.4289, 0.1705, 0.8933], ["O", 0.3986, 0.9989, 0.8073], ["Y", 0.4524, 0.2288, 0.8089], ["O", 0.8289, 0.2079, 0.8552], ["O", 0.51, 0.6804, 0.7944], ["Y", 0.0048, 0.8521, 0.66], ["Y", 0.0405, 0.3248, 0.719], ["O", 0.871, 0.1012, 0.7969], ["O", 0.8608, 0.1905, 0.628], ["O", 0.0738, 0.83, 0.8965], ["O", 0.831, 0.1648, 0.9656], ["O", 0.6695, 0.8598, 0.629], ["N", 0.3476, 0.1763, 0.6356], ["O", 0.7007, 0.6668, 0.8337], ["Y", 0.6567, 0.9125, 0.7807], ["O", 0.5239, 0.4124, 0.7736], ["N", 0.559, 0.3353, 0.9135], ["O", 0.9942, 0.5047, 0.9647], ["O", 0.4154, 0.2189, 0.8575], ["O", 0.8822, 0.3418, 0.916], ["Al", 0.5101, 0.9223, 0.7185], ["O", 0.4193, 0.7557, 0.8476], ["Al", 0.5429, 0.6944, 0.8324], ["Y", 0.214, 0.2369, 0.8608], ["Y", 0.5903, 0.9327, 0.8779], ["O", 0.1215, 0.6084, 0.8558], ["O", 0.3177, 0.1762, 0.9626], ["O", 0.8917, 0.2682, 0.6786], ["Al", 0.4009, 0.3291, 0.9353], ["O", 0.9896, 0.6268, 0.6852], ["O", 0.3566, 0.8083, 0.6975], ["O", 0.4822, 0.9796, 0.7526], ["Y", 0.2132, 0.6611, 0.6672], ["Y", 0.8879, 0.4395, 0.837], ["O", 0.262, 0.1521, 0.9068], ["O", 0.1625, 0.9619, 0.6938], ["Y", 0.2065, 0.1263, 0.7263], ["Y", 0.0452, 0.0083, 0.799], ["O", 0.398, 0.2398, 0.6985], ["Al", 0.0662, 0.5754, 0.7741], ["Al", 0.8139, 0.0071, 0.9467], ["O", 0.6373, 0.8725, 0.7331], ["N", 0.8186, 0.6427, 0.6357], ["Y", 0.1148, 0.4336, 0.9373], ["Y", 0.2982, 0.575, 0.8787], ["Y", 0.229, 0.7809, 0.8235], ["Y", 0.5827, 0.6624, 0.9332], ["Y", 0.8301, 0.8616, 0.7269], ["Y", 0.8117, 0.5107, 0.9311], ["Y", 0.659, 0.1754, 0.9344], ["Y", 0.6405, 0.6785, 0.6551], ["Al", 0.8487, 0.0795, 0.8338], ["O", 0.1793, 0.8275, 0.6345], ["Y", 0.3855, 0.0479, 0.6695], ["N", 0.6604, 0.8514, 0.9625], ["Al", 0.9051, 0.2269, 0.891], ["O", 0.8312, 0.844, 0.7772], ["O", 0.4963, 0.0094, 0.9647], ["O", 0.4697, 0.0307, 0.9015], ["O", 0.2446, 0.2402, 0.8121], ["O", 0.0112, 0.4818, 0.632], ["O", 0.5258, 0.0178, 0.633], ["O", 0.9991, 0.0041, 0.6306], ["O", 0.9809, 0.02, 0.9631], ["O", 0.2453, 0.3554, 0.741], ["O", 0.3431, 0.4498, 0.9191], ["Al", 0.8922, 0.555, 0.7183], ["O", 0.5872, 0.062, 0.6925], ["O", 0.0971, 0.3292, 0.887], ["O", 0.5124, 0.5368, 0.6892], ["O", 0.16, 0.3243, 0.6288], ["O", 0.182, 0.8492, 0.9635], ["O", 0.695, 0.6898, 0.8928], ["O", 0.808, 0.8628, 0.6804], ["O", 0.6871, 0.9079, 0.8367], ["O", 0.4643, 0.7553, 0.9068], ["O", 0.6826, 0.3367, 0.9659], ["O", 0.2355, 0.0443, 0.7674], ["Y", 0.8904, 0.8036, 0.8637], ["O", 0.1612, 0.6297, 0.9124], ["Y", 0.615, 0.476, 0.8673], ["Y", 0.8131, 0.4471, 0.6587], ["N", 0.8592, 0.5569, 0.8767], ["O", 0.3182, 0.6467, 0.9647], ["O", 0.4156, 0.5014, 0.8494], ["O", 0.9885, 0.0964, 0.7264], ["O", 0.0653, 0.8554, 0.828], ["Y", 0.3478, 0.8214, 0.936], ["Al", 0.0514, 0.6573, 0.8861], ["Al", 0.0226, 0.3292, 0.6497], ["O", 0.9254, 0.5633, 0.7964], ["O", 0.4889, 0.4721, 0.9647], ["O", 0.3448, 0.664, 0.6313], ["O", 0.49, 0.4923, 0.6289], ["N", 0.8226, 0.6795, 0.9586], ["Y", 0.3155, 0.4468, 0.7846], ["O", 0.7315, 0.4139, 0.7024], ["Y", 0.1152, 0.9664, 0.9347], ["O", 0.8038, 0.6341, 0.7376], ["Y", 0.7406, 0.6012, 0.7895], ["Y", 0.5565, 0.431, 0.7229], ["Y", 0.3381, 0.3531, 0.6617], ["O", 0.1996, 0.762, 0.7755], ["O", 0.9906, 0.0551, 0.8481], ["O", 0.6671, 0.389, 0.826], ["O", 0.1492, 0.5001, 0.7949]]}, "structure_after_r2scan": {"lattice_angstrom": [[9.228, 5.328, 0.0], [-9.228, 5.328, 0.0], [0.0, 0.0, 46.067]], "sites_fractional": [["Si", 0.0107, 0.4976, 0.5959], ["Si", 0.1729, 0.8334, 0.5974], ["Si", 0.003, 0.0033, 0.5958], ["Si", 0.1711, 0.33, 0.5942], ["Si", 0.3397, 0.667, 0.5964], ["Si", 0.3384, 0.1651, 0.5986], ["Si", 0.5003, 0.5001, 0.5938], ["Si", 0.6692, 0.84, 0.5942], ["Si", 0.5036, 0.9996, 0.5972], ["Si", 0.6654, 0.331, 0.587], ["Si", 0.8321, 0.667, 0.5975], ["Si", 0.8415, 0.1731, 0.5946], ["C", 0.1702, 0.6665, 0.5826], ["C", 0.3372, 0.9995, 0.5828], ["C", 0.172, 0.1654, 0.5816], ["C", 0.3347, 0.4993, 0.581], ["C", 0.5015, 0.8348, 0.5812], ["C", 0.5006, 0.3333, 0.5806], ["C", 0.6687, 0.669, 0.5817], ["C", 0.8371, 0.0047, 0.5811], ["C", 0.67, 0.166, 0.5814], ["C", 0.8384, 0.4992, 0.5836], ["C", 0.0025, 0.8323, 0.5832], ["C", 0.0063, 0.3347, 0.5806], ["Si", 0.1677, 0.6667, 0.5411], ["Si", 0.3332, 0.9992, 0.5415], ["Si", 0.1678, 0.1658, 0.5409], ["Si", 0.3334, 0.5003, 0.5404], ["Si", 0.4992, 0.8332, 0.5407], ["Si", 0.4986, 0.3326, 0.5395], ["Si", 0.6672, 0.6679, 0.5407], ["Si", 0.8345, 0.0012, 0.5404], ["Si", 0.6665, 0.1652, 0.5396], ["Si", 0.8348, 0.5005, 0.54], ["Si", 0.0006, 0.8336, 0.5415], ["Si", 0.0018, 0.3336, 0.54], ["C", 0.1667, 0.5, 0.5267], ["C", 0.3333, 0.8333, 0.5267], ["C", 0.1667, 1.0, 0.5267], ["C", 0.3333, 0.3333, 0.5267], ["C", 0.5, 0.6667, 0.5267], ["C", 0.5, 0.1667, 0.5267], ["C", 0.6667, 0.5, 0.5267], ["C", 0.8333, 0.8333, 0.5267], ["C", 0.6667, 1.0, 0.5267], ["C", 0.8333, 0.3333, 0.5267], ["C", 0.0, 0.6667, 0.5267], ["C", 0.0, 0.1667, 0.5267], ["Si", 0.1667, 0.5, 0.4856], ["Si", 0.3333, 0.8333, 0.4856], ["Si", 0.1667, 1.0, 0.4856], ["Si", 0.3333, 0.3333, 0.4856], ["Si", 0.5, 0.6667, 0.4856], ["Si", 0.5, 0.1667, 0.4856], ["Si", 0.6667, 0.5, 0.4856], ["Si", 0.8333, 0.8333, 0.4856], ["Si", 0.6667, 1.0, 0.4856], ["Si", 0.8333, 0.3333, 0.4856], ["Si", 0.0, 0.6667, 0.4856], ["Si", 0.0, 0.1667, 0.4856], ["C", 0.1667, 0.6667, 0.4719], ["C", 0.3333, 0.0, 0.4719], ["C", 0.1667, 0.1667, 0.4719], ["C", 0.3333, 0.5, 0.4719], ["C", 0.5, 0.8333, 0.4719], ["C", 0.5, 0.3333, 0.4719], ["C", 0.6667, 0.6667, 0.4719], ["C", 0.8333, 0.0, 0.4719], ["C", 0.6667, 0.1667, 0.4719], ["C", 0.8333, 0.5, 0.4719], ["C", 0.0, 0.8333, 0.4719], ["C", 0.0, 0.3333, 0.4719], ["Si", 0.1667, 0.6667, 0.4309], ["Si", 0.3333, 0.0, 0.4309], ["Si", 0.1667, 0.1667, 0.4309], ["Si", 0.3333, 0.5, 0.4309], ["Si", 0.5, 0.8333, 0.4309], ["Si", 0.5, 0.3333, 0.4309], ["Si", 0.6667, 0.6667, 0.4309], ["Si", 0.8333, 0.0, 0.4309], ["Si", 0.6667, 0.1667, 0.4309], ["Si", 0.8333, 0.5, 0.4309], ["Si", 0.0, 0.8333, 0.4309], ["Si", 0.0, 0.3333, 0.4309], ["C", 1.0, 0.5, 0.4174], ["C", 0.1667, 0.8333, 0.4174], ["C", 0.0, 0.0, 0.4174], ["C", 0.1667, 0.3333, 0.4174], ["C", 0.3333, 0.6667, 0.4174], ["C", 0.3333, 0.1667, 0.4174], ["C", 0.5, 0.5, 0.4174], ["C", 0.6667, 0.8333, 0.4174], ["C", 0.5, 1.0, 0.4174], ["C", 0.6667, 0.3333, 0.4174], ["C", 0.8333, 0.6667, 0.4174], ["C", 0.8333, 0.1667, 0.4174], ["Si", 1.0, 0.5, 0.3762], ["Si", 0.1667, 0.8333, 0.3762], ["Si", 0.0, 0.0, 0.3762], ["Si", 0.1667, 0.3333, 0.3762], ["Si", 0.3333, 0.6667, 0.3762], ["Si", 0.3333, 0.1667, 0.3762], ["Si", 0.5, 0.5, 0.3762], ["Si", 0.6667, 0.8333, 0.3762], ["Si", 0.5, 1.0, 0.3762], ["Si", 0.6667, 0.3333, 0.3762], ["Si", 0.8333, 0.6667, 0.3762], ["Si", 0.8333, 0.1667, 0.3762], ["C", 0.1667, 0.6667, 0.3626], ["C", 0.3333, 0.0, 0.3626], ["C", 0.1667, 0.1667, 0.3626], ["C", 0.3333, 0.5, 0.3626], ["C", 0.5, 0.8333, 0.3626], ["C", 0.5, 0.3333, 0.3626], ["C", 0.6667, 0.6667, 0.3626], ["C", 0.8333, 0.0, 0.3626], ["C", 0.6667, 0.1667, 0.3626], ["C", 0.8333, 0.5, 0.3626], ["C", 0.0, 0.8333, 0.3626], ["C", 0.0, 0.3333, 0.3626], ["H", 0.1667, 0.6667, 0.3393], ["H", 0.3333, 0.0, 0.3393], ["H", 0.1667, 0.1667, 0.3393], ["H", 0.3333, 0.5, 0.3393], ["H", 0.5, 0.8333, 0.3393], ["H", 0.5, 0.3333, 0.3393], ["H", 0.6667, 0.6667, 0.3393], ["H", 0.8333, 0.0, 0.3393], ["H", 0.6667, 0.1667, 0.3393], ["H", 0.8333, 0.5, 0.3393], ["H", 0.0, 0.8333, 0.3393], ["H", 0.0, 0.3333, 0.3393], ["Si", 0.9943, 0.5044, 0.9993], ["Si", 0.1647, 0.8361, 0.9986], ["Si", 0.9909, 0.0002, 0.9995], ["Si", 0.1641, 0.3328, 0.0085], ["Si", 0.3263, 0.6626, 0.9998], ["Si", 0.3314, 0.1686, 0.9984], ["Si", 0.4995, 0.494, 0.9993], ["Si", 0.6589, 0.8319, 0.9982], ["Si", 0.4964, 0.0002, 0.0002], ["Si", 0.6683, 0.3347, 0.0004], ["Si", 0.8274, 0.67, 0.9943], ["Si", 0.8277, 0.1634, 0.0008], ["C", 0.1627, 0.6679, 0.0131], ["C", 0.33, 0.0021, 0.0129], ["C", 0.1625, 0.1644, 0.0133], ["C", 0.3329, 0.4989, 0.0137], ["C", 0.4929, 0.8308, 0.0133], ["C", 0.4979, 0.3298, 0.0135], ["C", 0.6617, 0.6654, 0.0122], ["C", 0.8281, 0.9985, 0.0141], ["C", 0.6642, 0.1658, 0.0141], ["C", 0.8308, 0.5042, 0.0131], ["C", 0.997, 0.8353, 0.0114], ["C", 0.9965, 0.3347, 0.013], ["Si", 0.1658, 0.668, 0.0542], ["Si", 0.333, 0.0006, 0.0541], ["Si", 0.1661, 0.1651, 0.0554], ["Si", 0.3345, 0.5009, 0.0555], ["Si", 0.4986, 0.8328, 0.0542], ["Si", 0.5003, 0.3325, 0.0544], ["Si", 0.6665, 0.6662, 0.0534], ["Si", 0.8315, 0.9984, 0.0546], ["Si", 0.6658, 0.1658, 0.0547], ["Si", 0.833, 0.5023, 0.0539], ["Si", 0.9984, 0.8327, 0.0534], ["Si", 0.9988, 0.3336, 0.0555], ["C", 0.1667, 0.5, 0.0682], ["C", 0.3333, 0.8333, 0.0682], ["C", 0.1667, 1.0, 0.0682], ["C", 0.3333, 0.3333, 0.0682], ["C", 0.5, 0.6667, 0.0682], ["C", 0.5, 0.1667, 0.0682], ["C", 0.6667, 0.5, 0.0682], ["C", 0.8333, 0.8333, 0.0682], ["C", 0.6667, 1.0, 0.0682], ["C", 0.8333, 0.3333, 0.0682], ["C", 0.0, 0.6667, 0.0682], ["C", 0.0, 0.1667, 0.0682], ["Si", 0.1667, 0.5, 0.1093], ["Si", 0.3333, 0.8333, 0.1093], ["Si", 0.1667, 1.0, 0.1093], ["Si", 0.3333, 0.3333, 0.1093], ["Si", 0.5, 0.6667, 0.1093], ["Si", 0.5, 0.1667, 0.1093], ["Si", 0.6667, 0.5, 0.1093], ["Si", 0.8333, 0.8333, 0.1093], ["Si", 0.6667, 1.0, 0.1093], ["Si", 0.8333, 0.3333, 0.1093], ["Si", 0.0, 0.6667, 0.1093], ["Si", 0.0, 0.1667, 0.1093], ["C", 0.1667, 0.6667, 0.123], ["C", 0.3333, 0.0, 0.123], ["C", 0.1667, 0.1667, 0.123], ["C", 0.3333, 0.5, 0.123], ["C", 0.5, 0.8333, 0.123], ["C", 0.5, 0.3333, 0.123], ["C", 0.6667, 0.6667, 0.123], ["C", 0.8333, 0.0, 0.123], ["C", 0.6667, 0.1667, 0.123], ["C", 0.8333, 0.5, 0.123], ["C", 0.0, 0.8333, 0.123], ["C", 0.0, 0.3333, 0.123], ["Si", 0.1667, 0.6667, 0.164], ["Si", 0.3333, 0.0, 0.164], ["Si", 0.1667, 0.1667, 0.164], ["Si", 0.3333, 0.5, 0.164], ["Si", 0.5, 0.8333, 0.164], ["Si", 0.5, 0.3333, 0.164], ["Si", 0.6667, 0.6667, 0.164], ["Si", 0.8333, 0.0, 0.164], ["Si", 0.6667, 0.1667, 0.164], ["Si", 0.8333, 0.5, 0.164], ["Si", 0.0, 0.8333, 0.164], ["Si", 0.0, 0.3333, 0.164], ["C", 1.0, 0.5, 0.1775], ["C", 0.1667, 0.8333, 0.1775], ["C", 0.0, 0.0, 0.1775], ["C", 0.1667, 0.3333, 0.1775], ["C", 0.3333, 0.6667, 0.1775], ["C", 0.3333, 0.1667, 0.1775], ["C", 0.5, 0.5, 0.1775], ["C", 0.6667, 0.8333, 0.1775], ["C", 0.5, 1.0, 0.1775], ["C", 0.6667, 0.3333, 0.1775], ["C", 0.8333, 0.6667, 0.1775], ["C", 0.8333, 0.1667, 0.1775], ["Si", 1.0, 0.5, 0.2186], ["Si", 0.1667, 0.8333, 0.2186], ["Si", 0.0, 0.0, 0.2186], ["Si", 0.1667, 0.3333, 0.2186], ["Si", 0.3333, 0.6667, 0.2186], ["Si", 0.3333, 0.1667, 0.2186], ["Si", 0.5, 0.5, 0.2186], ["Si", 0.6667, 0.8333, 0.2186], ["Si", 0.5, 1.0, 0.2186], ["Si", 0.6667, 0.3333, 0.2186], ["Si", 0.8333, 0.6667, 0.2186], ["Si", 0.8333, 0.1667, 0.2186], ["C", 0.1667, 0.6667, 0.2323], ["C", 0.3333, 0.0, 0.2323], ["C", 0.1667, 0.1667, 0.2323], ["C", 0.3333, 0.5, 0.2323], ["C", 0.5, 0.8333, 0.2323], ["C", 0.5, 0.3333, 0.2323], ["C", 0.6667, 0.6667, 0.2323], ["C", 0.8333, 0.0, 0.2323], ["C", 0.6667, 0.1667, 0.2323], ["C", 0.8333, 0.5, 0.2323], ["C", 0.0, 0.8333, 0.2323], ["C", 0.0, 0.3333, 0.2323], ["H", 0.1667, 0.6667, 0.2555], ["H", 0.3333, 0.0, 0.2555], ["H", 0.1667, 0.1667, 0.2555], ["H", 0.3333, 0.5, 0.2555], ["H", 0.5, 0.8333, 0.2555], ["H", 0.5, 0.3333, 0.2555], ["H", 0.6667, 0.6667, 0.2555], ["H", 0.8333, 0.0, 0.2555], ["H", 0.6667, 0.1667, 0.2555], ["H", 0.8333, 0.5, 0.2555], ["H", 0.0, 0.8333, 0.2555], ["H", 0.0, 0.3333, 0.2555], ["O", 0.9941, 0.4928, 0.7352], ["N", 0.8, 0.0354, 0.9084], ["Al", 0.336, 0.925, 0.7713], ["Y", 0.7461, 0.0301, 0.6636], ["O", 0.1702, 0.4452, 0.6802], ["Al", 0.4236, 0.1627, 0.8931], ["O", 0.3845, 0.9729, 0.8086], ["Y", 0.4504, 0.2093, 0.8079], ["O", 0.8145, 0.1902, 0.8556], ["O", 0.4953, 0.6649, 0.7945], ["Y", 0.0085, 0.8548, 0.6589], ["Y", 0.0745, 0.3295, 0.7241], ["O", 0.8481, 0.0852, 0.7963], ["O", 0.8562, 0.2026, 0.6302], ["O", 0.0647, 0.8336, 0.8921], ["O", 0.8302, 0.1604, 0.9651], ["O", 0.6706, 0.8549, 0.6292], ["N", 0.3592, 0.1792, 0.6347], ["O", 0.6857, 0.6405, 0.8317], ["Y", 0.6432, 0.8906, 0.7789], ["O", 0.5394, 0.4053, 0.7733], ["N", 0.5523, 0.3303, 0.9131], ["O", 0.9905, 0.4969, 0.9642], ["O", 0.4124, 0.207, 0.8567], ["O", 0.8761, 0.328, 0.915], ["Al", 0.5202, 0.9192, 0.7175], ["O", 0.431, 0.7451, 0.849], ["Al", 0.5328, 0.6715, 0.8322], ["Y", 0.2172, 0.2378, 0.858], ["Y", 0.5898, 0.9176, 0.8782], ["O", 0.1197, 0.6155, 0.8544], ["O", 0.3122, 0.1741, 0.9628], ["O", 0.9396, 0.21, 0.6835], ["Al", 0.3921, 0.3212, 0.9351], ["O", 0.9874, 0.6331, 0.6825], ["O", 0.3624, 0.816, 0.6967], ["O", 0.4925, 0.9647, 0.7532], ["Y", 0.213, 0.6635, 0.667], ["Y", 0.8804, 0.4227, 0.8398], ["O", 0.2578, 0.1463, 0.9065], ["O", 0.1692, 0.9592, 0.6916], ["Y", 0.226, 0.1096, 0.7262], ["Y", 0.0283, 0.0203, 0.7918], ["O", 0.414, 0.2271, 0.6966], ["Al", 0.0722, 0.5542, 0.7698], ["Al", 0.8151, 0.002, 0.9468], ["O", 0.6422, 0.8618, 0.7311], ["N", 0.8176, 0.6493, 0.6344], ["Y", 0.1083, 0.4343, 0.9346], ["Y", 0.2932, 0.5737, 0.8778], ["Y", 0.1711, 0.7745, 0.8202], ["Y", 0.5796, 0.6574, 0.9328], ["Y", 0.8379, 0.851, 0.728], ["Y", 0.8088, 0.5035, 0.9306], ["Y", 0.6534, 0.1692, 0.9345], ["Y", 0.6393, 0.6766, 0.6561], ["Al", 0.8423, 0.0699, 0.8334], ["O", 0.179, 0.828, 0.6334], ["Y", 0.398, 0.0435, 0.668], ["N", 0.6589, 0.8467, 0.9619], ["Al", 0.9027, 0.2132, 0.8905], ["O", 0.8124, 0.8231, 0.7763], ["O", 0.4939, 0.0044, 0.9646], ["O", 0.4683, 0.0249, 0.9018], ["O", 0.2507, 0.2337, 0.809], ["O", 0.0144, 0.4813, 0.6328], ["O", 0.5276, 0.0152, 0.632], ["O", 0.9959, 0.0072, 0.6306], ["O", 0.9828, 0.019, 0.9632], ["O", 0.2877, 0.3451, 0.7351], ["O", 0.3218, 0.4353, 0.9211], ["Al", 0.8923, 0.5495, 0.7152], ["O", 0.6037, 0.0593, 0.6919], ["O", 0.0913, 0.3301, 0.8836], ["O", 0.5161, 0.5262, 0.6889], ["O", 0.1634, 0.3233, 0.6299], ["O", 0.1778, 0.8476, 0.9627], ["O", 0.6731, 0.681, 0.8899], ["O", 0.8149, 0.8575, 0.6811], ["O", 0.7046, 0.8898, 0.8402], ["O", 0.4548, 0.7458, 0.9079], ["O", 0.68, 0.3315, 0.9655], ["O", 0.2555, 0.0335, 0.7671], ["Y", 0.8662, 0.8078, 0.8603], ["O", 0.151, 0.6298, 0.9114], ["Y", 0.6107, 0.4642, 0.8665], ["Y", 0.8167, 0.4643, 0.6544], ["N", 0.8511, 0.5459, 0.8774], ["O", 0.3106, 0.6393, 0.9646], ["O", 0.4009, 0.4813, 0.8497], ["O", 0.0138, 0.072, 0.7414], ["O", 0.0111, 0.8362, 0.8206], ["Y", 0.3455, 0.8183, 0.9363], ["Al", 0.0442, 0.6605, 0.8848], ["Al", 0.0319, 0.3246, 0.6532], ["O", 0.9555, 0.5516, 0.7983], ["O", 0.4867, 0.4697, 0.9643], ["O", 0.3446, 0.6648, 0.6312], ["O", 0.4934, 0.4921, 0.6289], ["N", 0.8226, 0.6755, 0.9576], ["Y", 0.3368, 0.4346, 0.7803], ["O", 0.736, 0.412, 0.6977], ["Y", 0.1043, 0.9572, 0.9328], ["O", 0.8092, 0.6238, 0.7372], ["Y", 0.7587, 0.5937, 0.7898], ["Y", 0.5577, 0.4177, 0.722], ["Y", 0.3436, 0.3448, 0.6618], ["O", 0.2049, 0.7401, 0.7739], ["O", 0.9972, 0.0648, 0.8451], ["O", 0.6706, 0.3752, 0.8255], ["O", 0.1375, 0.4351, 0.7739]]}, "definitions": "The barrier for holes is the channel's valence edge less the insulator's, and that for electrons is the insulator's conduction edge less the channel's. By our own rule, the glass's valence edge passes over one filled level for every 20 anions, which in oxides usually puts it 0.2 to 0.7 eV under the highest, and with nitrogen can put it further. Its conduction edge passes over up to as many empty levels that are spread over fewer than ten atoms.", "run_times": ["r²SCAN and HSE06 on the channel's crystal (8 atoms): 8 s on 16 vCPUs (Intel Xeon).", "melt, quench and vibrations of the glass with PET-MAD, 6 runs (107 atoms): 1,390 to 1,645 s each on 4 vCPUs (AMD EPYC).", "r²SCAN relaxation of the glass in the DFT code, 6 runs (107 atoms): 167 to 929 s each on 16 vCPUs (Intel Xeon).", "levels of the glass in the DFT code, once with HSE06 and twice with dielectric-dependent PBE0, 6 runs (107 atoms): 273 to 462 s each on 16 vCPUs (Intel Xeon).", "melt and quench of the insulator on the channel with PET-MAD, 10 runs (279 atoms): 945 to 4,989 s each on 16 vCPUs (AMD EPYC).", "r²SCAN relaxation of the stack in the DFT code, 10 runs (375 atoms): 290 to 683 s each on 16 vCPUs (Intel Xeon)."]}